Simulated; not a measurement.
{"formula": "CaCu3Ga2Ru2O12", "space_group": "C2/m", "property": "relaxed structure and formation energy", "method": {"name": "r²SCAN+U (U = 3 eV on Cu)", "program": "dft", "known_error": "On oxides, oxysalts and halides of mono- and divalent Cu in our tests, each left out of the fit of its elements' energies, it missed measured formation enthalpies by 0.02 eV per atom on average. Its competing phases and elements may have used one too. Put on one zero, their energies agreed within 0.13 meV per atom in nine of ten, but about one magnetic run in fifty ended in another state."}, "notes": ["A learned potential took the relaxation's first steps, and DFT finished it. No distortion of lower symmetry was looked for, except any that an order of spins or orbitals brings, so the crystal may be unstable against one.", "The hull is built from a list of measured and predicted phases of these elements, in the same method. Most of those were relaxed by a learned potential and then loosely by DFT, which in a few left the potential's cell as it was.", "The energies of the metals with a U, and of O₂, F₂ and Cl₂, each have a shift that is fitted to measured formation enthalpies.", "A label such as Cu1 counts that element's sites, in the structure's order.", "The relaxed crystal is itself among the listed phases, one from the Materials Project.", "The calculation leaves out spin–orbit coupling, which is strong on Ru, and can change or remove the moments, and with them the order and any gap.", "r²SCAN+U can choose the wrong magnetic order, or give one to a crystal that really has none.", "Where Cu is beyond divalent, the gap and the moments can be false: r²SCAN with a U gave both to LaCuO₃, whose films are paramagnetic metals (Wang et al., arXiv:2504.07369, 2025)."], "caution": "Some of these results are doubtful; see the notes after them.", "structure": {"cell": {"a": 10.446, "b": 7.327, "c": 7.401, "beta": 134.79}, "sites": [["Ca", "2a", 0, 0, 0], ["Cu", "2b", 0, 0.5, 0], ["Cu", "2c", 0, 0, 0.5], ["Cu", "2d", 0, 0.5, 0.5], ["Ga", "4f", 0.25, 0.25, 0.5], ["Ru", "4e", 0.25, 0.25, 0], ["O", "4i", 0.1771, 0, 0.4813], ["O", "4i", 0.1748, 0, 0.8708], ["O", "8j", 0.0047, 0.3056, 0.8284], ["O", "8j", 0.194, 0.3223, 0.6984]], "relaxed_in": "r²SCAN+U (U = 3 eV on Cu)", "before_relaxation": {"source": "a calculated one from the Materials Project", "space_group": "C2/m", "cell": {"a": 10.547, "b": 7.412, "c": 7.472, "beta": 134.81}, "sites": [["Ca", "2a", 0, 0, 0], ["Cu", "2b", 0, 0.5, 0], ["Cu", "2c", 0, 0, 0.5], ["Cu", "2d", 0, 0.5, 0.5], ["Ga", "4f", 0.25, 0.25, 0.5], ["Ru", "4e", 0.25, 0.25, 0], ["O", "4i", 0.1725, 0, 0.4786], ["O", "4i", 0.1726, 0, 0.8647], ["O", "8j", 0.0026, 0.3077, 0.8315], ["O", "8j", 0.1914, 0.3269, 0.6945]]}}, "values": {"formation_energy_eV_per_atom": -1.567, "energy_above_hull_meV_per_atom": 11, "band_gap_eV": 0.58, "gap_is_direct": false, "least_direct_gap_eV": 0.76, "density_g_per_cm3": 6.31, "volume_Å3_per_atom": 10.05, "magnetic_order": "ferrimagnetic", "kind_of_order_is_decided_in_this_method": true, "net_moment_μB_per_formula_unit": 3.0, "dimensions_of_bonding": 3, "is_polar": false, "nearest_neighbours_Å": {"Cu–O": 1.93, "Ru–O": 1.94, "Ga–O": 1.95, "Ca–O": 2.59}, "neighbours": {"Ca": "12 O (6 at 2.59, 2 at 2.61 and 4 at 2.62 Å) [CaO₁₂ icosahedron]", "Cu1, Cu2 and Cu3": "8 O (4 at 1.93 to 1.95 and 4 at 2.77 to 2.81 Å) [CuO₄ square, angles 84 to 96°; 4 more O at 3.27 to 3.31 Å]", "Ga": "6 O (2 at 1.95, 2 at 2.00 and 2 at 2.01 Å) [GaO₆ octahedron]", "Ru": "6 O (4 at 1.94 and 2 at 1.96 Å) [RuO₆ octahedron]", "O1": "2 Cu at 1.95 and 2.81 Å, 2 Ga at 1.95 Å and 1 Ca at 2.61 Å", "O2": "2 Cu at 1.95 and 2.81 Å, 2 Ru at 1.96 Å and 1 Ca at 2.59 Å", "O3 and O4": "2 Cu (1 at 1.93 to 1.94 and 1 at 2.77 to 2.79 Å), 1 Ru at 1.94 Å, 1 Ga at 2.00 to 2.01 Å and 1 Ca at 2.59 to 2.62 Å"}, "shortest_distances_of_other_pairs_Å": {"Ca–Ru": 3.19, "Cu–Ga": 3.19, "Cu–Ru": 3.19, "Ca–Ga": 3.2, "Ca–Cu": 3.66, "Cu–Cu": 3.66, "Ga–Ga": 3.66, "Ru–Ru": 3.66, "Ga–Ru": 3.7}, "lowest_mixture_of_other_formulas": [{"formula": "CaRu2O6", "space_group": "Pnma", "share_of_atoms": 0.45, "formation_energy_eV_per_atom": -1.756, "structure_is_by_analogy": true}, {"formula": "CuO", "space_group": "C2/c", "share_of_atoms": 0.3, "formation_energy_eV_per_atom": -0.813, "structure_is_from": "the Materials Project"}, {"formula": "Ga2O3", "space_group": "C2/m", "share_of_atoms": 0.25, "formation_energy_eV_per_atom": -2.176, "structure_is_from": "the Materials Project"}], "energy_above_that_mixture_meV_per_atom": 11}, "notes_on_the_results": {"notes": ["The formation energy is relative to fcc Ca, Cu's fitted energy, α-Ga, hcp Ru and O₂'s fitted energy.", "Another structure of this formula, one from the Materials Project in space group Pn-3, lies 11 meV per atom below the crystal. That structure has a formation energy of −1.578 eV per atom and 10.0 Å³ per atom, and is listed with 40 atoms in its primitive cell. On its own mesh of k-points, that structure's gap is 0.7 eV in r²SCAN+U (a full calculation may find another magnetic order, and a gap that differs by about 1 eV).", "Occupations of the d shells' natural orbitals, out of 1 for each spin, with U = 3 eV on Cu: Cu1, majority 1.00 × 2, 0.99, 0.98, 0.94 and minority 1.00 × 3, 0.98, 0.41; Cu2, majority 1.00 × 2, 0.99, 0.98, 0.97 and minority 1.00 × 3, 0.98, 0.38; Cu3, majority 1.00 × 2, 0.99, 0.98, 0.96 and minority 1.00 × 3, 0.98, 0.40.", "The electrons with a U may settle in several states, and this is the lowest that a search found in this cell.", "The band gap runs from the top of the valence bands at the zone-boundary point k = (1, 0, 0) in the majority spin to the bottom of the conduction bands at the zone-boundary point k = (1, 0, 0) in the other. The least direct gap within one spin lies at the zone-boundary point k = (1, 0, −0.5). Here k is in the reciprocal axes of the conventional cell.", "The crystal has moments on Ru, which has no U, and in our tests on such compounds the gap in r²SCAN+U was typically a third of HSE06's."]}, "run_times": {"relaxation_and_ground_state": ["r²SCAN+U single point (20 atoms, 45 k-points, spin-polarised): 55 s on 4 vCPUs (AMD EPYC).", "r²SCAN+U search for the lowest filling of the orbitals, 2 runs (20 atoms, 16 k-points, spin-polarised, light settings): 22 s each on 4 vCPUs (AMD EPYC).", "r²SCAN+U single point, 4 runs (20 atoms): from 11 s (3×3×3 k-mesh, spin-polarised, light settings) to 30 s (45 k-points, spin-polarised) on 4 vCPUs (AMD EPYC), summing to 85 s.", "r²SCAN+U single point, 32 runs (spin-polarised): from 10 s (20 atoms, 100 k-points, light settings) to 51 s (40 atoms, 48 k-points, light settings) on 16 vCPUs (AMD EPYC), summing to 14 min.", "r²SCAN+U relaxation (20 atoms, 100 k-points, spin-polarised, 6 steps): 27 s on 16 vCPUs (AMD EPYC).", "r²SCAN+U single point with band energies, 3 runs (20 atoms, 192 k-points, spin-polarised): from 20 s (bands at 15 k-points) to 31 s (bands at 171 k-points) on 16 vCPUs (AMD EPYC), summing to 75 s.", "Together these used 4.4 vCPU-hours."]}}